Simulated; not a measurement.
{"film": "amorphous Ga₂O₃", "guest": "Ir", "charge": "0", "method": "Plane-wave PAW DFT in our DFT code, at Γ, in fixed periodic cells with one added atom of the guest. Many starts were proposed by a learned potential, and r²SCAN found every structure here, with a cutoff of 330 eV, coarse grids and a held total spin. Energies are single points at those structures, with a free spin and the program's search for lower electronic states, in r²SCAN, r²SCAN+rVV10 and PBEsol at 570 eV, and in HSE06 and DD-PBE0 at 510 eV. (The cutoffs are smooth, and the program's warnings quote their upper ends, 10% higher.) Another method may prefer another site, spin or path than r²SCAN's. DD-PBE0 is PBE0 with 1/ε∞ of exact exchange, here 0.29. A full shell with a wide gap was tested for a magnetic state only in r²SCAN. There is no spin–orbit coupling, and no thermal or zero-point term. A cell's highest filled and lowest empty Kohn–Sham levels are given where they lie at the guest, shifted for its images, which can put them outside the gap.", "cells": "The film is modelled by 6 periodic cells, with no surface, which were chosen from 8 for a low energy and a wide gap. First the learned potential PET-MAD-S 1.6 quenched them from the melt at a median rate of about 50 K/ps, with springs to keep hot anions from pairing. r²SCAN, in an earlier build of our DFT code, then aged each by keeping whichever of over 100 local disturbances lowered it, and r²SCAN+rVV10 relaxed it to zero stress. This record uses 2 of them.", "check_against_measurements": "This film and charge haven't been checked. In the method's main check, which it missed, singly charged ions' barriers in SiO₂ and As₂Se₃ were about a quarter too low. Six looser comparisons were from 56% too low to 31% too high, and four disputed or doubtful measurements were missed by factors of 2 to 9.", "known_errors": "Cells' barriers scatter by a median 21% of their mean. A missed chain leaves a barrier too high, and a missed site too low. Searched twice as hard from another seed, 11 barriers under 2.8 eV moved by a mean of 7% (37% at worst). Higher ones are usually too high: 11 moved by a mean of 12% (39% at worst), mostly downwards. The RPA, at r²SCAN's structures, differed from 113 full shells' barriers by a mean of 4%, and VASP's r²SCAN from 14 barriers by 1%. In cells four times as large, 9 barriers at charge +1 moved by a mean of 1.4%, and 3 other saddles weren't found again. Real films have rarer and deeper traps, and other defects, than a few small cells do.", "film_alone": {"atoms_in_a_cell": {"Ga": 42, "O": 63}, "density_g_per_cm3": 5.33, "r²SCAN_permittivity_at_Γ_as_a_median_of_three_cells": {"static": 11.27, "optical": 3.47}, "gap_at_Γ_eV": {"r²SCAN": 2.6, "r²SCAN+rVV10": 2.55, "PBEsol": 1.95, "HSE06": 3.78, "DD-PBE0": 4.93}}, "definitions": "A cell's barrier is the highest top on the lowest chain of hops found that takes the guest from its lowest site to a site at least 10 Å away, and counts from the lowest site. The search, in r²SCAN, pulled the guest from the low sites in many directions, ran elastic bands between some of them, converged the saddles that mattered, and relaxed to both sides of each. The other methods were run only at the first site and r²SCAN's one or two highest tops, so they can miss their own highest. It's that atom's own barrier, with no field and no other defect. The charge is the whole cell's, and the barrier has no correction for its images. The film's strain energy is that of its atoms as they stand, with the guest taken away, over the untouched film. Its lasting change compares the last site with the first, each emptied and relaxed. Two of the film's atoms count as bonded up to 0.33 Å over their covalent radii's sum, unless both are Si, Ge, B or P and they share two or more N, O or C neighbours. A bond is listed as broken or made only if their distance also changes by over 0.5 Å, and a metal's contacts with metals, Si or Ge aren't listed.", "this_charge's_mean_energy_over_the_stablest_at_mid-gap_eV": {"r²SCAN": 1.72, "HSE06": 2.83}, "methods_spread_percent_of_r²SCAN's": 4, "methods_agree_on_the_cells'_order": true, "rates": {"about": "log₁₀ of the rate a second of such a move, from each method's mean barrier, with an assumed prefactor of 10¹³ a second, no field, and the film and the charge unchanged. An error of 0.2 eV is 1.5 powers of ten at 400 °C.", "100 °C": {"r²SCAN": -28.6, "r²SCAN+rVV10": -28.9, "PBEsol": -30.4, "HSE06": -29.0, "DD-PBE0": -28.9, "r²SCAN's_slowest_and_fastest_cells": [-33.4, -23.8]}, "400 °C": {"r²SCAN": -10.1, "r²SCAN+rVV10": -10.2, "PBEsol": -11.0, "HSE06": -10.3, "DD-PBE0": -10.2, "r²SCAN's_slowest_and_fastest_cells": [-12.7, -7.4]}}, "by_cell": {"cell 1": {"search": "14 paths that a learned potential proposed, 219 pulls and 9 bands met 203 sites and 53 converged saddles, in 10,357 force calls, of which the last 4,937 gained little or nothing.", "r²SCAN": {"lowest_site": {"film's_bonds_changed": {"broken": {"Ga–O": 4}, "made": {"Ga–O": 1}}, "neighbours_Å": "O 1.91, O 2.00, Ga 2.39, Ga 2.41, O 2.65", "guest's_Bader_charge_e": 0.32, "cell's_moment_μB": 1.0, "guest's_Hirshfeld_moment_μB": 0.7, "highest_filled_level": {"over_the_film's_valence_edge_eV": 1.98, "share_on_the_guest": 0.59}, "film's_strain_energy_eV": 4.91, "atoms_within_3.6_Å_of_the_guest_xyz": "O 1.41 0.83 0.99; O -1.70 0.01 -1.05; Ga 0.57 -1.47 1.80; Ga 0.81 -1.08 -2.00; O -0.48 2.43 -0.94; O -1.34 0.79 2.44; Ga 0.57 1.35 2.58; O 0.31 0.94 -2.89; Ga -1.51 1.51 -2.28; O -1.07 -2.34 2.12; Ga 1.19 2.44 -1.94; O 2.69 -1.47 -1.56; O 0.65 -0.47 3.40"}, "highest_top": {"distance_from_the_lowest_site_Å": 9.0, "film's_bonds_changed_since_then": {"broken": {"Ga–O": 9}, "made": {"Ga–O": 7}}, "neighbours_Å": "O 1.96, Ga 2.30, O 2.35, O 2.36, Ga 2.43", "guest's_Bader_charge_e": 0.33, "cell's_moment_μB": 1.0, "guest's_Hirshfeld_moment_μB": 0.79, "highest_filled_level": {"over_the_film's_valence_edge_eV": 1.91, "share_on_the_guest": 0.71}, "film's_strain_energy_eV": 4.65, "atoms_within_3.6_Å_of_the_guest_xyz": "O -0.45 1.04 1.60; Ga -2.03 -1.08 0.13; O 1.86 1.42 0.21; O 1.76 -1.19 1.04; Ga 1.98 0.31 -1.38; O 0.31 1.17 -2.41; Ga 2.22 0.55 1.94; O 1.79 -1.51 -1.98; O -2.96 0.36 -0.90; O -0.99 -2.23 1.97; Ga -0.88 2.78 1.24; Ga 0.83 -2.48 1.91; O -0.97 -1.76 -2.62; O -3.03 -0.60 1.63; Ga -0.52 -0.15 -3.48"}, "hops": [{"top_eV": 1.62, "neighbours_at_the_top_Å": "O 1.85, Ga 2.35, Ga 2.41, O 2.50", "next_site_eV": 0.58, "neighbours_there_Å": "O 1.99, O 2.07, Ga 2.42", "guest_moves_Å": 4.0, "film's_largest_move_Å": 1.0, "lesser_sites_passed": 3}, {"top_eV": 1.44, "neighbours_at_the_top_Å": "O 2.00, O 2.32, Ga 2.38, Ga 2.95", "next_site_eV": 0.35, "neighbours_there_Å": "O 1.95, O 2.13, Ga 2.38", "guest_moves_Å": 2.1, "film's_largest_move_Å": 1.4, "lesser_sites_passed": 2}, {"top_eV": 2.55, "neighbours_at_the_top_Å": "O 2.16, O 2.27, Ga 2.40, O 2.55, Ga 2.57", "next_site_eV": 1.78, "neighbours_there_Å": "O 2.03, O 2.06, O 2.23, Ga 2.26, Ga 2.50", "guest_moves_Å": 3.2, "film's_largest_move_Å": 1.2, "lesser_sites_passed": 7}, {"top_eV": 2.92, "neighbours_at_the_top_Å": "O 2.01, O 2.19, O 2.20, Ga 2.37, Ga 2.43", "next_site_eV": 1.65, "neighbours_there_Å": "O 2.07, O 2.08, O 2.18, Ga 2.37, Ga 2.48, Ga 2.49", "guest_moves_Å": 2.6, "film's_largest_move_Å": 0.8, "lesser_sites_passed": 4}, {"top_eV": 3.17, "neighbours_at_the_top_Å": "O 1.98, Ga 2.31, Ga 2.43, O 2.48, Ga 2.50, O 2.55", "next_site_eV": 0.96, "neighbours_there_Å": "O 2.01, O 2.09, O 2.24, Ga 2.35, Ga 2.42", "guest_moves_Å": 3.1, "film's_largest_move_Å": 2.1, "lesser_sites_passed": 3}, {"top_eV": 3.44, "neighbours_at_the_top_Å": "O 1.96, Ga 2.30, O 2.35, O 2.36, Ga 2.43", "next_site_eV": 2.77, "neighbours_there_Å": "O 1.92, O 1.95, Ga 2.33, Ga 2.37, O 2.42, Ga 2.82", "guest_moves_Å": 2.1, "film's_largest_move_Å": 0.8, "lesser_sites_passed": 1}], "film's_bonds_changed_at_the_end": {"broken": {"Ga–O": 9}, "made": {"Ga–O": 5}}, "lasting_change_in_the_film_eV": 0.0}}, "cell 2": {"search": "11 paths that a learned potential proposed, 428 pulls and 21 bands met 270 sites and 83 converged saddles, in 18,242 force calls, of which the last 4,700 gained little or nothing.", "r²SCAN": {"first_site": {"film's_bonds_changed": {"broken": {"Ga–O": 8}, "made": {"Ga–O": 7}}, "neighbours_Å": "O 1.98, O 2.03, O 2.05, O 2.13, Ga 2.31", "guest's_Bader_charge_e": 0.77, "cell's_moment_μB": 1.0, "guest's_Hirshfeld_moment_μB": 0.07, "film's_strain_energy_eV": 5.7, "atoms_within_3.6_Å_of_the_guest_xyz": "O -1.48 0.13 1.30; O -0.58 -1.94 0.05; O 0.89 1.81 0.36; O 1.75 -0.46 -1.13; Ga -1.06 0.32 -2.03; O 2.25 -0.25 1.69; Ga 2.74 -1.19 0.20; Ga -1.75 -1.94 1.48; Ga 1.65 1.50 2.05; Ga 1.91 0.84 -2.35; O 0.23 1.07 -3.16; Ga -1.10 -2.81 -1.46; O -1.21 -1.49 -2.76; O 0.10 1.60 3.12; Ga 0.40 3.53 0.07; Ga -3.30 0.34 1.30"}, "highest_top": {"distance_from_the_lowest_site_Å": 6.0, "film's_bonds_changed_since_then": {"broken": {"Ga–O": 6}, "made": {"Ga–O": 5}}, "neighbours_Å": "O 1.90, O 2.19, O 2.35, Ga 2.35, Ga 2.49, Ga 2.57", "guest's_Bader_charge_e": 0.28, "cell's_moment_μB": 1.0, "guest's_Hirshfeld_moment_μB": 0.72, "highest_filled_level": {"over_the_film's_valence_edge_eV": 1.54, "share_on_the_guest": 0.55}, "film's_strain_energy_eV": 5.78, "atoms_within_3.6_Å_of_the_guest_xyz": "O 0.60 -1.22 1.33; O 0.55 0.49 -2.06; O -0.79 2.20 -0.27; Ga -1.44 -1.40 -1.23; Ga -2.15 0.44 1.17; Ga 0.72 2.13 -1.25; O 2.84 -0.51 -0.01; O -2.57 -1.34 0.26; O 2.23 2.46 -0.15; Ga 2.47 -1.47 1.74; O -1.60 1.33 2.70; Ga 3.13 1.09 0.86; Ga -0.20 -2.40 2.51"}, "hops": [{"top_eV": 1.48, "neighbours_at_the_top_Å": "O 1.97, O 2.06, O 2.40, Ga 2.44", "next_site_eV": 0.62, "neighbours_there_Å": "O 1.95, O 2.07, Ga 2.36, O 2.36, Ga 3.04", "guest_moves_Å": 1.8, "film's_largest_move_Å": 2.3, "lesser_sites_passed": 4}, {"top_eV": 1.52, "neighbours_at_the_top_Å": "O 1.92, O 2.33, Ga 2.38, O 2.45, Ga 2.58, Ga 2.96", "next_site_eV": 0.51, "neighbours_there_Å": "O 1.95, O 2.01, Ga 2.43, Ga 2.46", "guest_moves_Å": 1.7, "film's_largest_move_Å": 0.9, "lesser_sites_passed": 2}, {"top_eV": 2.72, "neighbours_at_the_top_Å": "O 1.90, O 2.19, O 2.35, Ga 2.35, Ga 2.49, Ga 2.57", "next_site_eV": 0.92, "neighbours_there_Å": "O 1.95, O 2.07, O 2.19, O 2.19, Ga 2.42", "guest_moves_Å": 4.1, "film's_largest_move_Å": 1.4, "lesser_sites_passed": 7}, {"top_eV": 2.56, "top_is": "the highest point of a pull or a band, as no saddle converged", "neighbours_at_the_top_Å": "O 1.88, O 2.26, O 2.31, Ga 2.58, O 2.59, Ga 2.64", "next_site_eV": 0.3, "neighbours_there_Å": "O 1.91, O 2.03, O 2.31, Ga 2.37, Ga 2.44, O 2.60", "guest_moves_Å": 1.4, "film's_largest_move_Å": 2.2, "lesser_sites_passed": 2}, {"top_eV": 1.48, "neighbours_at_the_top_Å": "O 2.00, O 2.27, Ga 2.37, O 2.38, O 2.65", "next_site_eV": 0.51, "neighbours_there_Å": "O 2.03, O 2.09, O 2.10, O 2.20, Ga 2.52", "guest_moves_Å": 0.7, "film's_largest_move_Å": 1.5, "lesser_sites_passed": 1}, {"top_eV": 2.7, "neighbours_at_the_top_Å": "O 2.09, O 2.10, Ga 2.40, O 2.47, Ga 2.48", "next_site_eV": 1.89, "neighbours_there_Å": "O 1.99, O 2.02, Ga 2.33, O 2.41, Ga 2.50, O 2.63", "guest_moves_Å": 6.1, "film's_largest_move_Å": 1.4, "lesser_sites_passed": 13}], "film's_bonds_changed_at_the_end": {"broken": {"Ga–O": 8}, "made": {"Ga–O": 10}}, "lasting_change_in_the_film_eV": 0.53}}}, "doubts": ["Some of these results are doubtful; see the notes after them."], "notes_on_the_results": {"doubts": ["At the lowest site in cell 2, in r²SCAN, r²SCAN+rVV10, PBEsol, HSE06 and DD-PBE0, an electron lies in the film, away from the guest.", "At the lowest site in cell 2, the program questions the state or energy in HSE06 and DD-PBE0 (gap_may_close)."]}, "run_times": ["further relaxations at one charge, in r²SCAN at the searches' cutoff, in our DFT code, 2 runs (106 atoms): 111 to 137 s each on one H100.", "a stretch of the search for hops, in r²SCAN at the searches' cutoff, in our DFT code, 7 runs (106 atoms): 699 to 3,074 s each on one H100.", "searches for saddles and their ends with a learned potential, and not DFT, 6 runs (106 atoms): 247 to 608 s each on one shared H100.", "saddles from proposed paths, in r²SCAN at the searches' cutoff, in our DFT code, 3 runs (106 atoms): 153 to 497 s each on one H100.", "bands that could complete a lower chain, in r²SCAN at the searches' cutoff, in our DFT code, 2 runs (106 atoms): 98 to 144 s each on one H100.", "single points in r²SCAN, with the search for lower states, in our DFT code, 8 runs (105 to 106 atoms): 113 to 653 s each on 8 vCPUs (AMD EPYC 9755).", "single points in r²SCAN, then r²SCAN+rVV10, then PBEsol, with the search for lower states, in our DFT code, 5 runs (106 atoms): 159 to 231 s each on 8 vCPUs (AMD EPYC 9755).", "single points in HSE06, then DD-PBE0, with the search for lower states, in our DFT code, 5 runs (106 atoms): 24 to 34 s each on one H100.", "relaxations of the film with the guest taken out, in r²SCAN at the searches' cutoff, in our DFT code, 3 runs (105 atoms): 217 to 529 s each on 4 vCPUs (AMD EPYC 9755)."]}